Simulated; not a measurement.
{"formula": "Ba5Ta4O15", "space_group": "P-3m1", "property": "formation and cohesive energy", "units": {"formation energy": "eV per atom", "cohesive energy": "eV per atom"}, "notes": ["The measured volume is a single paper's, mostly at room temperature, and other papers' can differ from it by 1 or 2%.", "These energies are for 0 K, without zero-point motion, and without spin–orbit coupling unless their method names it.", "The starting structure is a measured one from the Crystallography Open Database, with 24 atoms in the primitive cell.", "A method without structure_from relaxed the crystal itself. Its time sums all of its runs on this crystal, with any search of magnetic orders. A method with structure_from starts from that ground state, whose runs its time leaves out, and so does one with relaxed_again_from, which then relaxes the crystal by its own method. Runs on elements and free atoms, which many crystals share, are mostly left out too. Machines differ, so like runs' times can differ severalfold. K-points are counted before symmetry."], "calculated": {"the local density approximation": [{"method": "LDA", "program": "our DFT code", "notes": ["Its PAW files were made for PBE, and in tests two programs' LDA formation energies typically differed by 0.01 eV per atom, and by 0.02 in oxides."], "values": {"formation energy": -3.392}, "volume_above_measured_percent": -4.2, "vCPU_hours": 0.091, "longest_run": "Our DFT code, LDA single point (24 atoms, 36 k-points, spin-polarised): 30 s on 4 vCPUs (Intel Xeon)"}], "GGAs": [{"method": "BLYP", "program": "our DFT code", "values": {"formation energy": -3.155}, "volume_above_measured_percent": 6.8, "vCPU_hours": 0.092, "longest_run": "Our DFT code, BLYP single point (24 atoms, 36 k-points, spin-polarised): 31 s on 4 vCPUs (Intel Xeon)"}, {"method": "PBE", "program": "VASP 6.6.1", "values": {"formation energy": -3.022}, "volume_above_measured_percent": 3.0}, {"method": "PBE", "program": "our DFT code", "values": {"formation energy": -3.023}, "volume_above_measured_percent": 2.9, "vCPU_hours": 0.078, "longest_run": "Our DFT code, PBE relaxation (24 atoms, 36 k-points, 9 steps): 14 s on 4 vCPUs (AMD EPYC)"}, {"method": "PBEsol", "program": "our DFT code", "values": {"formation energy": -3.115}, "volume_above_measured_percent": -1.4, "vCPU_hours": 0.073, "longest_run": "Our DFT code, PBEsol single point (24 atoms, 196 k-points): 13 s on 4 vCPUs (AMD EPYC)"}, {"method": "PBEsol", "program": "VASP 6.6.1", "values": {"formation energy": -3.119}, "volume_above_measured_percent": -1.3}, {"method": "revPBE", "program": "our DFT code", "values": {"formation energy": -2.859}, "volume_above_measured_percent": 5.3, "vCPU_hours": 0.074, "longest_run": "Our DFT code, revPBE relaxation (24 atoms, 36 k-points, 8 steps): 14 s on 4 vCPUs (AMD EPYC)"}, {"method": "RPBE", "program": "our DFT code", "values": {"formation energy": -2.844}, "volume_above_measured_percent": 6.2, "vCPU_hours": 0.093, "longest_run": "Our DFT code, RPBE single point (24 atoms, 36 k-points, spin-polarised): 32 s on 4 vCPUs (Intel Xeon)"}], "GGAs with dispersion forces": [{"method": "BEEF-vdW", "program": "VASP 6.6.1", "values": {"formation energy": -3.079}, "volume_above_measured_percent": 3.9}, {"method": "optB86b-vdW", "program": "VASP 6.6.1", "values": {"formation energy": -3.253}, "volume_above_measured_percent": 0.2}, {"method": "optB88-vdW", "program": "VASP 6.6.1", "values": {"formation energy": -3.342}, "volume_above_measured_percent": 1.4}, {"method": "PBE+D3", "program": "our DFT code", "values": {"formation energy": -3.098}, "volume_above_measured_percent": 0.6, "vCPU_hours": 0.069, "longest_run": "Our DFT code, PBE+D3 single point (24 atoms, 196 k-points): 13 s on 4 vCPUs (AMD EPYC)"}, {"method": "rev-vdW-DF2", "program": "VASP 6.6.1", "values": {"formation energy": -3.234}, "volume_above_measured_percent": 0.5}, {"method": "revPBE+D3", "program": "our DFT code", "values": {"formation energy": -3.005}, "volume_above_measured_percent": 1.0, "vCPU_hours": 0.079, "longest_run": "Our DFT code, revPBE+D3 single point (24 atoms, 196 k-points): 14 s on 4 vCPUs (AMD EPYC)"}, {"method": "rVV10", "program": "VASP 6.6.1", "values": {"formation energy": -3.26}, "volume_above_measured_percent": 3.4}, {"method": "vdW-DF-cx", "program": "VASP 6.6.1", "values": {"formation energy": -3.193}, "volume_above_measured_percent": -0.9}, {"method": "vdW-DF2", "program": "VASP 6.6.1", "values": {"formation energy": -3.389}, "volume_above_measured_percent": 8.1}, {"method": "vdW-DF3-opt2", "program": "VASP 6.6.1", "values": {"formation energy": -3.271}, "volume_above_measured_percent": 0.0}], "meta-GGAs": [{"method": "MS2", "program": "VASP 6.6.1", "values": {"formation energy": -3.11}, "volume_above_measured_percent": -0.2}, {"method": "revTPSS", "program": "VASP 6.6.1", "notes": ["In our tests this functional took one or more elements, which it isn't run on, to energies that seem too low by over 0.1 eV per atom. A compound could do the same."], "values": {"formation energy": -3.062}, "volume_above_measured_percent": 0.3}, {"method": "r²SCAN", "program": "our DFT code", "values": {"formation energy": -3.315, "cohesive energy": 6.84}, "volume_above_measured_percent": 0.6, "vCPU_hours": 0.36, "longest_run": "Our DFT code, r²SCAN single point (24 atoms, 36 k-points, spin-polarised): 33 s on 4 vCPUs (AMD EPYC)"}, {"method": "r²SCAN", "program": "VASP 6.6.1", "values": {"formation energy": -3.32, "cohesive energy": 6.81}, "volume_above_measured_percent": 0.7}, {"method": "r²SCAN", "program": "ABINIT 10.8.3", "notes": ["With this program's PAW files, the formation energies of some oxides, nitrides and fluorides lay 0.04 to 0.07 eV per atom from another program's in tests."], "values": {"formation energy": -3.285}, "volume_above_measured_percent": 1.4}, {"method": "r²SCAN+D3", "program": "our DFT code", "values": {"formation energy": -3.355}, "volume_above_measured_percent": -0.4, "vCPU_hours": 0.1, "longest_run": "Our DFT code, r²SCAN+D3 single point (24 atoms, 36 k-points, spin-polarised): 14 s on 4 vCPUs (AMD EPYC)"}, {"method": "r²SCAN+D4", "program": "our DFT code", "values": {"formation energy": -3.361}, "volume_above_measured_percent": 0.0, "vCPU_hours": 0.14, "longest_run": "Our DFT code, r²SCAN+D4 single point (24 atoms, 36 k-points, spin-polarised): 33 s on 4 vCPUs (Intel Xeon)"}, {"method": "r²SCAN+rVV10", "program": "our DFT code", "values": {"formation energy": -3.383, "cohesive energy": 7.02}, "volume_above_measured_percent": -0.6, "vCPU_hours": 0.11, "longest_run": "Our DFT code, r²SCAN+rVV10 single point (24 atoms, 36 k-points, spin-polarised): 13 s on 4 vCPUs (AMD EPYC)"}, {"method": "SCAN", "program": "VASP 6.6.1", "values": {"formation energy": -3.314}, "volume_above_measured_percent": -0.1}, {"method": "r²SCAN+rVV10, corrected for spin–orbit coupling", "program": "our DFT code", "structure_from": "r²SCAN+rVV10", "spin_orbit_shift_from": {"formation energy": "r²SCAN+rVV10+SOC in our DFT code"}, "values": {"formation energy": -3.38}, "vCPU_hours": 0.13, "longest_run": "Our DFT code, r²SCAN+rVV10+SOC single point with band energies (24 atoms, 36 k-points, with a search for the band edges over many further k-points): 18 s on 16 vCPUs (AMD EPYC)"}, {"method": "r²SCAN, corrected for spin–orbit coupling", "program": "our DFT code", "structure_from": "r²SCAN", "spin_orbit_shift_from": {"formation energy": "r²SCAN+SOC in our DFT code"}, "values": {"formation energy": -3.313}, "vCPU_hours": 2.0, "longest_run": "Our DFT code, r²SCAN+SOC single point with band energies (24 atoms, 36 k-points, with a search for the band edges over many further k-points): 5.9 min on 16 vCPUs (AMD EPYC)"}], "hybrid functionals": [{"method": "B3LYP", "program": "our DFT code", "values": {"formation energy": -3.294}, "volume_above_measured_percent": 3.8, "vCPU_hours": 0.38, "longest_run": "Our DFT code, B3LYP relaxation (24 atoms, 9 k-points, 7 steps): 29 s on 16 vCPUs (AMD EPYC)"}, {"method": "HSE06", "program": "our DFT code", "values": {"formation energy": -3.121}, "volume_above_measured_percent": 0.4, "vCPU_hours": 1.6, "longest_run": "Our DFT code, HSE06 single point (24 atoms, 18 k-points): 2.0 min on 16 vCPUs (AMD EPYC)"}, {"method": "HSE06", "program": "VASP 6.6.1", "values": {"formation energy": -3.12}, "volume_above_measured_percent": 0.2}, {"method": "HSE06+D3", "program": "our DFT code", "values": {"formation energy": -3.208}, "volume_above_measured_percent": -2.6, "vCPU_hours": 0.37, "longest_run": "Our DFT code, HSE06+D3 relaxation (24 atoms, 9 k-points, 9 steps): 27 s on 16 vCPUs (AMD EPYC)"}, {"method": "HSEsol", "program": "our DFT code", "values": {"formation energy": -3.214}, "volume_above_measured_percent": -2.4, "vCPU_hours": 0.98, "longest_run": "Our DFT code, HSEsol relaxation (24 atoms, 9 k-points, 8 steps): 2.5 min on 16 vCPUs (AMD EPYC)"}, {"method": "PBE0", "program": "our DFT code", "values": {"formation energy": -3.15}, "volume_above_measured_percent": 0.4, "vCPU_hours": 0.37, "longest_run": "Our DFT code, PBE0 relaxation (24 atoms, 9 k-points, 7 steps): 27 s on 16 vCPUs (AMD EPYC)"}, {"method": "r²SCAN0", "program": "our DFT code", "values": {"formation energy": -3.345}, "volume_above_measured_percent": -0.7, "vCPU_hours": 0.46, "longest_run": "Our DFT code, r²SCAN0 single point with band energies (24 atoms, 36 k-points, bands at 1 k-point): 43 s on 16 vCPUs (AMD EPYC)"}, {"method": "r²SCANh", "program": "our DFT code", "values": {"formation energy": -3.327}, "volume_above_measured_percent": 0.1, "vCPU_hours": 0.51, "longest_run": "Our DFT code, r²SCAN single point (24 atoms, 196 k-points): 60 s on 4 vCPUs (Intel Xeon Platinum 8488C)"}, {"method": "HSE06, corrected for spin–orbit coupling", "program": "our DFT code", "structure_from": "HSE06", "spin_orbit_shift_from": {"formation energy": "r²SCAN+SOC in our DFT code"}, "values": {"formation energy": -3.119}, "vCPU_hours": 3.8, "longest_run": "Our DFT code, HSE06+SOC single point (24 atoms, 18 k-points): 9.0 min on 16 vCPUs (Intel Xeon)"}]}, "without_a_value": [{"methods": ["AM05 in VASP"], "why": "It ran, and gave no value of this that we count. Its report says: Elemental O couldn't be calculated in AM05, so there is no formation energy."}, {"methods": ["LAK in VASP"], "why": "It gave no result. The electrons did not reach self-consistency."}, {"methods": ["r²SCAN-L in VASP"], "why": "Our set-up doesn't run it."}, {"methods": ["OFR2 in VASP"], "why": "Our set-up doesn't run it."}]}